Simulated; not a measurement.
{"formula": "CuInO2", "space_group": "R-3m", "property": "relaxed structure and ground state", "method": {"name": "PBE", "program": "dft", "in_general": "The crystal is relaxed with density functional theory in a plane-wave PAW code, using PBE, a GGA functional, with spin. DFT starts from a learned potential's guess (PET-MAD or PET-OMat) where that lies near the starting structure, and from the starting structure too where the guess goes far. A few collinear magnetic orders are tried wherever a moment survives, and the relaxation keeps the starting symmetry unless such an order lowers it. All this is at 0 K, for perfectly ordered crystals, without zero-point energy, spin–orbit coupling, a Hubbard U or long-range dispersion forces."}, "structure": {"cell": {"a": 3.359, "c": 17.469}, "sites": [["Cu", "3a", 0, 0, 0], ["In", "3b", 0, 0, 0.5], ["O", "6c", 0, 0, 0.1057]], "relaxed_in": "PBE", "starting_structure": "a measured one from the Crystallography Open Database", "before_relaxation": {"space_group": "R-3m", "cell": {"a": 3.292, "c": 17.388}, "sites": [["Cu", "3a", 0, 0, 0], ["In", "3b", 0, 0, 0.5], ["O", "6c", 0, 0, 0.1061]]}}, "values": {"volume_Å3_per_atom": 14.22, "density_g_per_cm3": 6.14, "formation_energy_eV_per_atom": -1.114, "band_gap_eV": 0.25, "least_direct_gap_eV": 0.59, "magnetic_order": "none"}, "measured": ["Measured at an unlisted temperature: a = 3.292 Å and c = 17.388 Å (Shimode et al., Journal of Solid State Chemistry 151, 16, 2000; COD 1521924). The relaxed volume is 4.6% larger. In the measured cell, the relaxed fractional coordinates put every atom within 0.01 Å of its measured place."], "notes_on_the_results": {"notes": ["Relaxed CuInO₂: space group R-3m, 4 atoms in the primitive cell, 14.22 Å³ per atom, 6.14 g/cm³", "Neighbours: Cu has 2 O at 1.85 Å (180° apart). In has 6 O at 2.21 Å [InO₆ octahedron, angles 81 to 99°]. O has 1 Cu at 1.85 Å and 3 In at 2.21 Å. The shortest Cu–Cu distance is 3.36 Å, In–In 3.36 Å and Cu–In 3.50 Å.", "Formation energy: −1.114 eV per atom, from fcc Cu (space group Fm-3m), tetragonal In (space group I4/mmm) and O₂ molecules.", "Magnetism: no moments. No lower state came from starting with parallel or opposed spins.", "Band gap (PBE): 0.25 eV, indirect, from a point near k = (0.31, 0.31, 1.5) to Γ. The least direct gap is 0.59 eV, at Γ. Here k is in the reciprocal axes of the conventional cell."]}, "run_times": {"this_calculation": ["PBE single point, 5 runs: from 2 s (4 atoms, 256 k-points, light settings) to 8 s (4 atoms, 196 k-points, spin-polarised) on 4 vCPUs, summing to 22 s.", "PBE relaxation (4 atoms, 432 k-points, 6 steps): 12 s on 4 vCPUs (Intel Xeon).", "PBE single point with band energies, 2 runs (4 atoms, 400 k-points): 2 s (bands at 27 k-points) and 5 s (bands at 214 k-points) on 4 vCPUs (Intel Xeon).", "Together these used 2.7 vCPU-minutes."]}}